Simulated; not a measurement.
{"formula": "La2YScS4", "space_group": "P2/m", "property": "Bader charges", "method": {"name": "r²SCAN, with Bader's analysis of the density", "program": "our DFT code", "known_error": "In our tests on over 100 crystals, our DFT code's and VASP's mean charges of an element differed by 0.01 e in the median, and by about 0.3 e at most, in perchlorates, where our DFT code's match a calculation with all the electrons."}, "notes": ["Sites are numbered by element in the order of the structure's list, and are given only where an element's atoms differ by 0.05 e or more.", "A Bader charge is not an oxidation state: in a salt it's usually smaller, and in an alloy it also counts how the atoms share the space.", "Our own script averages the atoms' charges, and gives any maximum of the density on a bond between two like atoms of a non-metal or metalloid to those atoms.", "Electrons between the atoms, as in an electride, count as an atom's unless the density has a maximum there."], "values": {"mean_charges_e": {"La": 1.45, "Y": 1.82, "Sc": 1.69, "S": -1.6}, "charges_of_unlike_sites_e": {"La1": 1.42, "La2": 1.47}, "mean_basin_volumes_Å3": {"La": 22.9, "Y": 14.8, "Sc": 11.3, "S": 26.7}}, "structure": {"cell": {"a": 6.804, "b": 3.929, "c": 7.052, "beta": 108.67}, "sites": [["La", "1a", 0, 0, 0], ["La", "1e", 0.5, 0.5, 0], ["Y", "1f", 0, 0.5, 0.5], ["Sc", "1g", 0.5, 0, 0.5], ["S", "2m", 0.2491, 0, 0.7228], ["S", "2n", 0.2686, 0.5, 0.2819]], "relaxed_in": "r²SCAN", "starting_structure": "a calculated one from the Alexandria database"}, "ground_state": {"method": "r²SCAN", "program": "our DFT code", "energy_above_hull_meV_per_atom": 31, "magnetic_order": "none"}, "run_times": {"this_property": ["Our DFT code, r²SCAN single point with Bader charges (8 atoms, 490 k-points): 12 s on 16 vCPUs (AMD EPYC)."]}}